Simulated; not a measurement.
{"formula": "La4AsN2", "space_group": "Cmcm", "property": "magnetic ground state among collinear orders", "method": {"name": "r²SCAN", "program": "dft", "known_error": "On metals with no moment on V to Ni or in an f shell in our tests, it told rightly whether a magnet has a net moment or is an antiferromagnet in 4 of 7, gave moments to 7 of 18 that have no magnetic order, and made weak magnets' moments several times too large. Its competing phases and elements may have used any of our builds. Put on one zero, their energies agreed within 0.13 meV per atom in nine of ten, but about one magnetic run in fifty ended in another state."}, "notes": ["The moments are spins alone, and a site's is that within a sphere whose radius is about 0.4 of its atom's shortest bond.", "A label such as La2 counts that element's sites, in the structure's order."], "caution": "Some of these results are doubtful; see the notes after them.", "structure": {"cell": {"a": 4.002, "b": 12.695, "c": 12.694}, "sites": [["La", "4a", 0, 0, 0], ["La", "4c", 0, 0.4242, 0.25], ["La", "8f", 0, 0.2707, 0.6093], ["As", "4c", 0, 0.099, 0.25], ["N", "8f", 0, 0.3574, 0.0588]], "relaxed_in": "r²SCAN", "starting_structure": "a calculated one from the Alexandria database"}, "values": {"magnetic_order": "ferromagnetic", "kind_of_order_is_decided_in_this_method": false, "net_moment_μB_per_formula_unit": 0.44, "magnetisation_T": 0.032, "site_moments_μB": {"La2": 0.06}, "spin_polarisation_at_fermi_level_percent": -16, "list_of_orders": [{"order": "parallel spins", "energy_meV_per_magnetic_atom": -11.4}, {"order": "no moments", "energy_meV_per_magnetic_atom": 0}]}, "ground_state": {"method": "r²SCAN", "program": "dft", "energy_above_hull_meV_per_atom": 61}, "notes_on_the_results": {"notes": ["By their coarse meshes of k-points, the list's energies can be several meV off.", "The polarisation is averaged over about 0.1 eV, and is negative since it favours the minority spin.", "The magnetic order is undecided, since no order with opposed spins was tried. The values are for parallel spins. DFT often gives a metal weak moments that the real one lacks, so this one's may not be real.", "This is the lowest state found from two collinear starts. The list's distances and energies, per magnetic atom, are from rougher runs with fewer k-points, on the structure relaxed from parallel spins. With the two compared states relaxed and with the full k-points, the best other state lies 13.9 meV per magnetic atom higher. Most of the moment lies outside the spheres of the atoms that count as magnetic, so these energies aren't couplings between those atoms' spins. The atoms that count as magnetic here are 1/4 of the La."]}}